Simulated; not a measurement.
{"subject": "Zn₂SnO₄ with Ti on 25% of the Sn sites (3.1×10²¹ cm⁻³)", "series": ["Dopants on 25% of the Sn sites of Zn₂SnO₄ (3.1×10²¹ cm⁻³)", "Ti on Sn in Zn₂SnO₄"], "host": {"name": "Zn₂SnO₄", "space_group": "P4_122", "conventional_vectors_ang": {"a": [6.133, 0.0, 0.0], "b": [0.0, 6.133, 0.0], "c": [0.0, 0.0, 8.615]}, "about": "Its lattice was relaxed beforehand in our DFT code, with r²SCAN. It's an inverse spinel with its octahedral Zn and Sn ordered.", "conduction_edge_at": "Γ", "valence_edge_at": "0.56 of the way from Γ to Z"}, "cell": {"about": "One neutral dopant in a periodic cell with the undoped lattice, so the dopants form an ordered array, all of them substitutional, with no pairs, clusters or compensating defects. It doesn't show whether so much can be dissolved, or how much of it would be active in a real sample. In particular, one neutral dopant can't form a negative DX centre by taking another's electron.", "formula": "Zn8Sn3O16Ti", "nearest_dopants_apart_ang": 6.1, "vectors_ang": [[6.133, 0.0, 0.0], [0.0, 6.133, 0.0], [0.0, 0.0, 8.615]]}, "structure": {"method": "r²SCAN in VASP 6.6.1 (our patched build), on a k-mesh of 4×4×4, shifted off Γ, with our own optimiser. PBEsol first relaxed 6 starts with no symmetry in a cell of 56 atoms: the dopant on its site, with its neighbours moved out or in, with a bond broken in either of two ways, and shaken. r²SCAN then relaxed the lowest few there, each with the symmetry that it nearly had, and the best once more with no symmetry and a bond stretched. The lowest, and up to three others that might be lower at this concentration, were then relaxed in this cell. A form with less symmetry is taken only if it's lower by about 0.03 eV. In r²SCAN, a dopant whose valence differs from the replaced atom's began with a moment, and unless one is given lost it, or was lower without it. A hybrid's own relaxation, which wasn't run, might trap a carrier that this leaves free.", "site": "Sn site, beside 6 O", "point_group": "2", "keeps_the_site's_symmetry": true, "dopant's_move_ang": 0.11, "bonds_ang": ["O 1.874", "O 1.874", "O 2.000", "O 2.000", "O 2.148", "O 2.148"], "the_replaced_atom's_bonds_ang": ["O 2.035", "O 2.035", "O 2.080", "O 2.080", "O 2.112", "O 2.112"], "atoms_near_the_dopant_ang": ["Ti 0.000 0.000 0.000", "O 1.425 -1.216 -0.003", "O -1.425 -1.216 0.003", "O 0.095 0.257 1.982", "O -0.095 0.257 -1.981", "O -1.451 1.583 -0.068", "O 1.451 1.583 0.068", "Zn 1.661 -1.316 2.153", "Zn -1.661 -1.316 -2.153"]}, "lattice_strain": {"method": "r²SCAN in VASP 6.6.1 (our patched build): the doped cell's stress, less the undoped cell's and corrected for the plane waves' cutoff and the forces left on its atoms, over the host's stiffness. This is the strain that would free the cell, to first order, averaged over the dopant's orientations. It includes the free carriers' own effect. The bands below are at the undoped lattice, and the gap's further change is the undoped host's under this strain, in r²SCAN.", "known_error": "Against measured lattices, for 17 dopants in Si, Ge, diamond, GaAs, GaSb and two oxides, the median error in the strain over the dopants' density was 0.25 Å³, or 9%, with every sign right, which passed our check. In those oxides, Nb's in SrTiO₃ was 1% too large, and Sn's in In₂O₃ 37% too small. It has no layered host.", "mean_linear_strain_percent": -0.523, "by_axis_percent": {"across c": -0.455, "along c": -0.659}, "linear_strain_over_the_dopants'_density_ang3": -1.69, "gap's_further_change_eV": 0.069}, "bands": {"method": "Each method is a self-consistent run in VASP 6.6.1 (our patched build) on the structure above, with a Gaussian smearing of 0.08 eV and no spin–orbit coupling. Our own script unfolds its orbitals by projecting them on the host's Bloch states. A doped cell's band edge is where most of the weight of the host's edge state has gone, so the dopant's own states may lie in the gap beyond it. Where the dopant splits degenerate states, an edge or valley is the mean of those that fold onto one k-point of the cell. Changes are from the same cell with no dopant, and an edge's own shift is against the mean potential at the cores of the host's atoms beyond the dopant's neighbours. A share on an atom is that of the weight within all the atoms' spheres. Carriers count as free where over half of their orbital (or 35%, if that gives a whole number of them) lies on the host's few states nearest the edge, or nearly all on its nearest dozen, and the edge itself holds some. Two filled orbitals that share one such state evenly count as one. The plane waves reach 430 eV, with the PAW files O_GW, Sn_d, Ti_sv and Zn_GW. Levels are from the doped cell's valence edge, and their ranges are over the k-points that were run. The dopant's own are the states with over a quarter of their weight on it, within the energies that were looked at.", "known_error": "It missed our check on the differences between one host's dopants. In our tests on F in ZnO and Al in Si, a cutoff of 620 eV with finer grids moved the meta-GGAs' change of gap, Fermi level and mass by at most 1%. For Al in 54 atoms of Si, a finer k-mesh moved HSE06's by 3%, 1% and under 1%. The array's shape matters. For 147 dopants in two shapes of cell, scaled to one concentration, r²SCAN's change of gap differed by a median of 0.012 eV (28% of it), and for one in ten by over 0.04 eV, or more than its own size.", "HSE06, a screened hybrid": {"k_mesh": "3×3×3, through Γ", "spin": "It was run without spin.", "outcome": "It gives no free carriers.", "undoped_gap_eV": 3.228, "gap_change_eV": 0.311, "conduction_edge": {"shift_eV": 0.336, "weight_kept_percent": 91, "on_the_dopant_percent": 1.2}, "valence_edge": {"shift_eV": 0.025, "weight_kept_percent": 96, "on_the_dopant_percent": 0.4, "split_between": [{"shift_eV": 0.008, "weight_percent": 73}, {"shift_eV": 0.08, "weight_percent": 22}]}, "gap_between_the_cell's_filled_and_empty_bands_at_the_k_points_run_eV": 3.484, "conduction_band_at_the_level_that_one_electron_for_each_dopant_would_reach": {"slope_over_the_undoped_band's": 0.83, "with_only_the_seven_nearest_put_down_to_the_array": 0.83, "with_the_array's_own_slowing": 0.77, "weight_kept_percent": 66, "on_the_dopant_percent": 19.0, "mostly_in_its_shell": "d", "on_the_replaced_atom_when_undoped_percent": 6.1}, "dopant's_own_levels": [{"shell": "d", "lies": "in the conduction band", "mean_eV": 4.96, "range_eV": [4.62, 5.34], "filled_percent": 0, "on_the_dopant_percent": 81}, {"shell": "d", "lies": "in the conduction band", "mean_eV": 7.01, "range_eV": [6.38, 7.63], "filled_percent": 0, "on_the_dopant_percent": 46}], "energies_looked_at_eV": [-1.1, 7.0], "notes": ["The cell's own gap is narrower than that between these edges, since other states lie between them."]}, "r²SCAN, a meta-GGA": {"k_mesh": "6×6×6, shifted off Γ", "spin": "It was run without spin.", "outcome": "It gives no free carriers.", "undoped_gap_eV": 2.006, "gap_change_eV": 0.331, "conduction_edge": {"shift_eV": 0.337, "weight_kept_percent": 90, "on_the_dopant_percent": 1.3}, "valence_edge": {"shift_eV": 0.006, "weight_kept_percent": 96, "on_the_dopant_percent": 0.4, "split_between": [{"shift_eV": -0.009, "weight_percent": 68}, {"shift_eV": 0.044, "weight_percent": 27}]}, "gap_between_the_cell's_filled_and_empty_bands_at_the_k_points_run_eV": 2.299, "conduction_band_at_the_level_that_one_electron_for_each_dopant_would_reach": {"slope_over_the_undoped_band's": 0.91, "with_only_the_seven_nearest_put_down_to_the_array": 0.91, "with_the_array's_own_slowing": 0.84, "weight_kept_percent": 80, "on_the_dopant_percent": 9.2, "mostly_in_its_shell": "d", "on_the_replaced_atom_when_undoped_percent": 5.5}, "dopant's_own_levels": [{"shell": "d", "lies": "in the conduction band", "mean_eV": 3.55, "range_eV": [3.24, 3.97], "filled_percent": 0, "on_the_dopant_percent": 81}, {"shell": "d", "lies": "in the conduction band", "mean_eV": 5.67, "range_eV": [4.74, 6.35], "filled_percent": 0, "on_the_dopant_percent": 48}], "energies_looked_at_eV": [-1.2, 5.8]}, "TASK, a meta-GGA made for band gaps": {"k_mesh": "6×6×6, shifted off Γ", "spin": "It was run without spin.", "outcome": "It gives no free carriers.", "undoped_gap_eV": 2.893, "gap_change_eV": 0.34, "conduction_edge": {"shift_eV": 0.343, "weight_kept_percent": 90, "on_the_dopant_percent": 1.9}, "valence_edge": {"shift_eV": 0.003, "weight_kept_percent": 96, "on_the_dopant_percent": 0.3, "split_between": [{"shift_eV": -0.013, "weight_percent": 63}, {"shift_eV": 0.032, "weight_percent": 33}]}, "gap_between_the_cell's_filled_and_empty_bands_at_the_k_points_run_eV": 3.204, "conduction_band_at_the_level_that_one_electron_for_each_dopant_would_reach": {"slope_over_the_undoped_band's": 0.93, "with_only_the_seven_nearest_put_down_to_the_array": 0.93, "with_the_array's_own_slowing": 0.85, "weight_kept_percent": 80, "on_the_dopant_percent": 7.0, "mostly_in_its_shell": "d", "on_the_replaced_atom_when_undoped_percent": 6.4}, "dopant's_own_levels": [{"shell": "d", "lies": "in the conduction band", "mean_eV": 3.91, "range_eV": [3.66, 4.16], "filled_percent": 0, "on_the_dopant_percent": 84}, {"shell": "d", "lies": "in the conduction band", "mean_eV": 6.1, "range_eV": [5.42, 6.64], "filled_percent": 0, "on_the_dopant_percent": 55}], "energies_looked_at_eV": [-1.1, 6.7]}, "LAK, a meta-GGA made for gaps and bonding": {"k_mesh": "6×6×6, shifted off Γ", "spin": "It was run without spin.", "outcome": "It gives no free carriers.", "undoped_gap_eV": 2.266, "gap_change_eV": 0.317, "conduction_edge": {"shift_eV": 0.323, "weight_kept_percent": 91, "on_the_dopant_percent": 1.3}, "valence_edge": {"shift_eV": 0.006, "weight_kept_percent": 96, "on_the_dopant_percent": 0.3, "split_between": [{"shift_eV": -0.008, "weight_percent": 67}, {"shift_eV": 0.039, "weight_percent": 29}]}, "gap_between_the_cell's_filled_and_empty_bands_at_the_k_points_run_eV": 2.549, "conduction_band_at_the_level_that_one_electron_for_each_dopant_would_reach": {"slope_over_the_undoped_band's": 0.91, "with_only_the_seven_nearest_put_down_to_the_array": 0.9, "with_the_array's_own_slowing": 0.84, "weight_kept_percent": 81, "on_the_dopant_percent": 8.5, "mostly_in_its_shell": "d", "on_the_replaced_atom_when_undoped_percent": 5.7}, "dopant's_own_levels": [{"shell": "d", "lies": "in the conduction band", "mean_eV": 3.72, "range_eV": [3.46, 3.97], "filled_percent": 0, "on_the_dopant_percent": 83}, {"shell": "d", "lies": "in the conduction band", "mean_eV": 5.8, "range_eV": [4.93, 6.36], "filled_percent": 0, "on_the_dopant_percent": 51}], "energies_looked_at_eV": [-1.2, 6.1]}, "agreement": "The methods agree on the number of free carriers. At the undoped lattice the gap widens in HSE06, r²SCAN, TASK and LAK."}, "run_times": ["PBEsol relaxation of a doped cell in VASP, 6 runs (56 atoms): 224 to 760 s each on 8 vCPUs (AMD EPYC, Intel Xeon).", "r²SCAN relaxation of a doped cell in VASP, 2 runs (56 atoms): 577 to 1,465 s each on 32 vCPUs (AMD EPYC).", "r²SCAN relaxation of a doped cell in VASP (28 atoms): 798 s on 16 vCPUs (Intel Xeon).", "r²SCAN stress of the doped cell in VASP (28 atoms): 857 s on 16 vCPUs (Intel Xeon).", "r²SCAN stress of the undoped cell in VASP (28 atoms): 260 s on 16 vCPUs (Intel Xeon).", "r²SCAN bands of the doped cell in VASP (28 atoms): 907 s on 16 vCPUs (Intel Xeon).", "r²SCAN bands of the undoped cell in VASP (28 atoms): 406 s on 16 vCPUs (AMD EPYC).", "TASK bands of the doped cell in VASP (28 atoms): 1,059 s on 16 vCPUs (Intel Xeon).", "TASK bands of the undoped cell in VASP (28 atoms): 573 s on 16 vCPUs (Intel Xeon).", "LAK bands of the doped cell in VASP (28 atoms): 896 s on 16 vCPUs (Intel Xeon).", "LAK bands of the undoped cell in VASP (28 atoms): 308 s on 16 vCPUs (Intel Xeon).", "HSE06 bands of the doped cell in VASP (28 atoms): 2,242 s on 32 vCPUs (AMD EPYC).", "HSE06 bands of the undoped cell in VASP (28 atoms): 2,607 s on 32 vCPUs (AMD EPYC)."]}